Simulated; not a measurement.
{"formula": "MnGaGe", "space_group": "P4/nmm", "property": "dilute substitutional solute", "of": {"solute": "P"}, "method": {"name": "r²SCAN supercell, relaxed in a fixed cell and corrected for its strain", "program": "dft", "known_error": "In pure non-magnetic metals, plain r²SCAN missed 22 measured heats of solution by 0.13 eV on average and up to 0.5, 32 changes of volume by 0.6 Å³ and up to 3.8, with transition metals' the worst, and 18 bindings with a vacancy by 0.07 eV and up to 0.2, and all three heats at saturation were 0.3 to 0.7 eV too high; no compound was checked; no magnet was checked in this functional."}, "notes": ["One atom of P took the place of one of Ge or Ga or Mn in an antiferromagnetic supercell of 48 atoms that repeats every 10.0 Å, and the atoms were relaxed in the fixed cell. Each of three unlike sites was calculated.", "The remaining notes are on the crystal's structure and ground state.", "r²SCAN can give a metal moments that are too large, or that the real one lacks, and can choose the wrong order.", "r²SCAN's large moments on Mn made several metals' volumes over 5% too large in our tests."], "caution": "Some of these results are doubtful; see the notes after them.", "structure": {"origin_choice": 2, "cell": {"a": 4.055, "c": 5.904}, "sites": [["Mn", "2a", 0.75, 0.25, 0], ["Ga", "2c", 0.25, 0.25, 0.2995], ["Ge", "2c", 0.25, 0.25, 0.7227]], "relaxed_in": "r²SCAN", "starting_structure": "a calculated one from the Materials Project"}, "values": {"replaces": "Ge", "heat_of_solution_from_its_element_eV": -0.42, "chemical_potential_of_the_replaced_atom_for_that_heat_from_its_element_eV": 0.0, "heat_of_solution_at_saturation_eV": 0.52, "change_of_volume_Å3_per_solute_atom": -2.4}, "ground_state": {"method": "r²SCAN", "program": "dft", "energy_above_hull_meV_per_atom": 41, "magnetic_order": "antiferromagnetic"}, "notes_on_the_results": {"notes": ["Its heat of solution on Ge is −0.42 eV, counted from black P (space group Cmce; measured enthalpies usually start from red P or else from white P, which lies higher), so dissolving it gives off heat. By these energies the host lies above a mixture of other phases, and so can't grow in equilibrium. The conditions that those would set stand in for its growth, and of them the one that favours the solute most is taken, with a chemical potential, counted from the element at 0 K, of 0.00 eV for Ge, in equilibrium with elemental Ge. The heat would be 0.05 eV on Ga and 1.62 eV on Mn, in the growth that favours each. So those differences needn't be site preferences. The P prefers the site of Ge to that of Ga by 0.56 eV where the host is grown poorest in Ge or Mn, and the site of Ge to that of Ga by 0.47 eV where it is poorest in Ga. At saturation the heat on Ge is 0.52 eV, with chemical potentials, counted from the elements at 0 K, of −0.94 eV for P and 0.00 eV for Ge, in equilibrium with elemental Ge, solid MnGa from the Materials Project, solid GaP from the Materials Project and solid Mn₂P (structure by analogy). That heat depends on how stable solid Mn₂P really is, for which only a predicted structure was used. The higher the heat at saturation, the less dissolves. The host lies 41 meV per atom above its competing phases of other formulas, and is taken as level with them for the chemical potentials, which is a convention: setting them by the host and some of those phases could move a heat by many times that much.", "With the P on Ge, relaxing moves the nearest atoms: 5 Ga by between 0.10 Å inwards and 0.07 Å outwards; 4 Mn by 0.07 Å inwards. The P ends 0.10 Å off the site, and as nearest neighbours has 4 Mn at 2.47 Å and 5 Ga at 2.50 to 2.94 Å. By the cell's stress and the host's bulk modulus, each atom of P would shrink the crystal by 2.4 Å³, or 15% of a mean atom's volume. The P has next to no moment.", "On Ga the P would change the volume by −2.6 Å³, and has 4 Mn at 2.46 Å and 5 Ge at 2.60 to 2.98 Å. On Mn it would change the volume by +10.2 Å³, ends 0.93 Å off the site, and has 1 Ge at 2.31 Å, 2 Mn at 2.46 Å and 2 Ga at 2.52 Å.", "No site between the atoms was calculated. Each cell was relaxed again after the P had been pushed 0.3 Å off its place, so that no symmetry could hold it. That lowered the cell's energy by 0.10 eV for the lone P on Mn, and the results above are for that form. A lower form may still have been missed. Zero-point motion and the entropy of vibrations are left out."]}, "run_times": {"this_property": ["Choice of a supercell: 3 s on 16 vCPUs (AMD EPYC).", "r²SCAN single point (6 atoms, 1,536 k-points, spin-polarised): 45 s on 4 vCPUs (AMD EPYC).", "r²SCAN single point, 2 runs (6 atoms, 1,536 k-points, spin-polarised): 36 to 40 s each on 4 vCPUs (AMD EPYC).", "r²SCAN single point, 4 runs (48 atoms, 192 k-points, spin-polarised): 2.1 to 11 min each on 16 vCPUs (AMD EPYC), summing to 20 min.", "r²SCAN relaxation in a fixed cell, 10 runs (48 atoms, 3×3×3 k-mesh, spin-polarised): from 56 s (4 steps) to 6.2 min (14 steps) on 16 vCPUs (AMD EPYC), summing to 21 min.", "Together these used 11 vCPU-hours.", "Its runs, timed or not, include those on the perfect crystal, but not any shared ones behind its elements' energies and its competing phases."]}}